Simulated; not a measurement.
{"formula": "MgCu2", "space_group": "Fd-3m", "property": "surface energy and work function", "of": {"face": "(1 1 0)", "terminations": ["MgCu, with Cu at 1.23 Å beneath it as cut", "Cu, with MgCu at 1.23 Å beneath it as cut"]}, "method": {"name": "r²SCAN on a slab", "program": "dft", "known_error": "In our r²SCAN tests, work functions were 0.2 eV too low on average and up to 0.7 (37 faces of 16 crystals), and five elements' mean surface energies within 21% of measurement; compounds' are untested."}, "notes": ["The surface stress is rough: in our test on one face of a metal, it went from 0.8 to 1.9 N/m with the mesh and the thickness.", "The cut breaks 40.9 Mg–Cu (2.88 Å), 17.5 Cu–Cu (2.46 Å) and 5.8 Mg–Mg (3.01 Å) bonds per nm², for the two new faces together.", "The slab's two sides differ, so its energy and stress are their means, and any pair of numbers is in the order of the terminations.", "The slab is bare and stoichiometric. A learned potential (PET-OMat) chose its cut and starting positions, from which r²SCAN relaxed it, with its middle held. A reconstruction may have been missed, and no other thickness was tried."], "values": {"mean_surface_energy_J_per_m2": 1.43, "work_function_eV": [3.92, 4.07], "mean_tensile_surface_stress_averaged_over_directions_N_per_m": 0.8, "outer_atoms_move_out_from_slab_middle_A": [{"Mg": -0.1, "Cu": -0.18}, {"Cu": -0.14}]}, "structure": {"origin_choice": 2, "cell": {"a": 6.958}, "sites": [["Mg", "8a", 0.125, 0.125, 0.125], ["Cu", "16d", 0.5, 0.5, 0.5]], "relaxed_in": "r²SCAN", "starting_structure": "a measured one from the Crystallography Open Database", "slab": {"atoms": 30, "thickness_A": 12.3, "surface_cell": {"a": 4.92, "b": 6.96, "gamma": 90.0}}}, "ground_state": {"method": "r²SCAN", "program": "dft", "energy_above_hull_meV_per_atom": 0, "magnetic_order": "none"}, "notes_on_the_results": {"notes": ["Another cut of this face gives 1.43 J/m²."]}, "run_times": {"this_property": ["The learned potential PET-OMat, first guess at the structure, which DFT may not use (6 atoms): 11 s on 4 vCPUs (AMD EPYC).", "The learned potential PET-OMat, screening and relaxations of candidate slabs, 3 runs (at most 112 atoms): from 37 s (1 face) to 1.7 min (7 faces) on 16 vCPUs (Intel Xeon), summing to 3.1 min.", "r²SCAN relaxation in a fixed cell, 8 runs (cell with vacuum, 4 steps): from 23 s (24 atoms, 64 k-points) to 1.9 min (48 atoms, 40 k-points) on 16 vCPUs, summing to 8.8 min.", "r²SCAN single point, 11 runs: from 24 s (12 atoms, 1,216 k-points) to 2.7 min (48 atoms, 77 k-points, cell with vacuum) on 16 vCPUs, summing to 11 min.", "r²SCAN single point, 3 runs (6 atoms): from 41 s (2,057 k-points) to 76 s (2,376 k-points) on 4 vCPUs (AMD EPYC), summing to 2.7 min.", "Together these used 6.3 vCPU-hours.", "These runs were for 8 cuts of its faces together."]}}